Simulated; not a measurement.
{"formula": "Mg(AsF6)2", "space_group": "P-1", "property": "band gap under pressure", "method": {"name": "r²SCAN+rVV10, from cells of slightly less and more volume with the shape and atoms relaxed, at 0 K", "program": "dft", "known_error": "In our tests of r²SCAN on nine mostly stiff crystals without moments, the gap's dE/d ln V was on average 1.0 eV from the measured one and its dE/dP 7 meV per GPa, though a soft crystal's error per GPa can be many times that."}, "notes": ["Its molecules, chains or layers are only weakly bound to one another, so the modulus, and any slope per GPa, is rough.", "The remaining notes are on the crystal's structure and ground state.", "The gap of a halide in r²SCAN+rVV10 is typically 25 to 35% too narrow, by our tests."], "caution": "Some of these results are doubtful; see the notes after them.", "structure": {"cell": {"a": 4.818, "b": 5.165, "c": 8.346, "alpha": 74.37, "beta": 89.49, "gamma": 62.41}, "sites": [["Mg", "1a", 0, 0, 0], ["As", "2i", 0.2638, 0.5054, 0.7395], ["F", "2i", 0.0197, 0.2743, 0.427], ["F", "2i", 0.0168, 0.7229, 0.8689], ["F", "2i", 0.0825, 0.2668, 0.8056], ["F", "2i", 0.4407, 0.7292, 0.7091], ["F", "2i", 0.4651, 0.7361, 0.0679], ["F", "2i", 0.4865, 0.7393, 0.3595]], "relaxed_in": "r²SCAN+rVV10", "starting_structure": "a guess, made by putting other elements into another crystal's structure, and relaxing or resizing it with learned potentials"}, "values": {"gap_slope_with_pressure_meV_per_GPa": 39.4, "gap_slope_with_log_volume_eV": -0.99, "least_direct_gap_slope_with_log_volume_eV": -0.99, "hydrostatic_bulk_modulus_GPa": 25.0}, "ground_state": {"method": "r²SCAN+rVV10", "program": "dft", "energy_above_hull_meV_per_atom": 0, "band_gap_eV": 6.1, "magnetic_order": "none"}, "notes_on_the_results": {"notes": ["With 2% less and more volume (steps of 0.02 in ln V), and the shape and atoms relaxed, the pressure changes by +0.55 and −0.45 GPa, which is a bulk modulus of 25.0 GPa. Each 1% of volume changes a by 0.37%, b by 0.17% and c by 0.49%, and the angles too.", "The r²SCAN+rVV10 gap changes by +21 meV when squeezed and by −19 meV when stretched, so dE/d ln V is −0.99 eV and dE/dP is 39.4 meV per GPa.", "The least direct gap changes by +21 meV when squeezed and by −19 meV when stretched, so its dE/d ln V is −0.99 eV and its dE/dP is 39.7 meV per GPa.", "A slope of under 1 eV in the volume is within the method's error, so even its sign is unsure."]}, "run_times": {"this_property": ["r²SCAN+rVV10 relaxation in a fixed cell, 11 runs (15 atoms, 224 k-points): from 14 s (1 step) to 35 s (4 steps) on 16 vCPUs (AMD EPYC), summing to 4.5 min.", "r²SCAN+rVV10 single point with band energies, 3 runs (15 atoms, bands at 90 k-points): from 9 s (75 k-points) to 9 s (60 k-points) on 16 vCPUs (AMD EPYC), summing to 27 s.", "Together these used 79 vCPU-minutes."]}}